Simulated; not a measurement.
{"formula": "La(SeO3)F", "space_group": "P-1", "property": "orbital make-up of the electronic states", "method": {"name": "r²SCAN, with Löwdin's projections of the states", "program": "our DFT code", "known_error": "In our tests on 61 crystals, our DFT code and VASP agreed within 0.05 eV on a centre and 1 point on a share nine times in ten, but another choice of orbitals often changes a share by 10 to 60% of itself, and typically moves a centre by 0.1 eV, or by 0.3 for an early metal's d and 0.7 for a metal's p."}, "notes": ["Our DFT code projects the states on free atoms' orbitals, made orthogonal by Löwdin's method, and our own script averages over energy, so counts and shares are approximate.", "A shell's centre is the mean energy of the middle 80% of its filled states, over all its element's atoms, and its marks are the means around their 10% and 90% points. Its count includes its share of the bonds, so a formally empty shell has one too.", "What a shell has below the lowest energy that is counted, as in the 2s bands of N, O and F, is left out, so its count can be short.", "Energies are from the valence-band top, and states are counted down to −12 eV. A shell may have gaps between its marks, so its centre is a mean and needn't be a level. Weight in a distant band can pull a mark far out, and the centre too.", "The shares of the highest filled and the lowest empty state are means over any states that are degenerate with them. Those within 0.3 eV can differ, since a flatter band nearby can outweigh that state.", "The rest of the states lies in shells that aren't named, such as most elements' outer s, or in no orbital, as between the atoms. Most metals' empty p shells aren't projected on, so their neighbours' counts and shares take in part of that weight.", "The d shell of La is wide enough to take in part of the neighbours' states, so its weight in the filled states can be too high.", "The f shell of La is empty in the free atom, so its count is mixed in from other states, and its weight in the filled states depends much on the projection.", "r²SCAN puts the empty f levels of La too low, so their share of the lowest empty states can be too high.", "These states are calculated without spin–orbit coupling, which would split Se 4p.", "The remaining notes are on the crystal's structure and ground state.", "The gap in r²SCAN is typically 20 to 30% too narrow, by our tests."], "caution": "The crystal's structure or ground state is in some doubt; see the notes after the results.", "structure": {"cell": {"a": 4.672, "b": 6.799, "c": 7.368, "alpha": 92.66, "beta": 94.56, "gamma": 97.56}, "sites": [["La", "2i", 0.0498, 0.1484, 0.2588], ["Se", "2i", 0.1853, 0.3485, 0.777], ["O", "2i", 0.0375, 0.1845, 0.9262], ["O", "2i", 0.071, 0.5047, 0.2613], ["O", "2i", 0.1242, 0.1807, 0.5913], ["F", "2i", 0.4491, 0.8288, 0.7566]], "relaxed_in": "r²SCAN", "starting_structure": "a guess, made by putting other elements into another crystal's structure, and relaxing or resizing it with learned potentials"}, "values": {"filled_shells": {"La 5d": {"electrons_per_atom": 1.0, "centre_eV": -3.2, "lower_mark_eV": -5.6, "upper_mark_eV": -1.1}, "La 4f": {"electrons_per_atom": 0.2, "centre_eV": -2.31, "lower_mark_eV": -4.7, "upper_mark_eV": -0.7}, "Se 4p": {"electrons_per_atom": 2.1, "centre_eV": -4.51, "lower_mark_eV": -5.7, "upper_mark_eV": -1.0}, "O 2p": {"electrons_per_atom": 4.8, "centre_eV": -2.26, "lower_mark_eV": -5.3, "upper_mark_eV": -0.6}, "F 2p": {"electrons_per_atom": 5.5, "centre_eV": -3.1, "lower_mark_eV": -3.9, "upper_mark_eV": -2.6}}, "shares_within_0.3_eV_of_the_valence_band_top_percent": {"O 2p": 71, "Se 4p": 12, "La 5d": 2, "La 4f": 1, "the rest": 14}, "shares_within_0.3_eV_of_the_conduction_band_bottom_percent": {"Se 4p": 39, "La 4f": 22, "O 2p": 14, "La 5d": 10, "the rest": 15}, "shares_of_the_highest_filled_state_percent": {"O 2p": 72, "Se 4p": 12, "La 5d": 1, "La 4f": 1, "the rest": 13}, "shares_of_the_lowest_empty_state_percent": {"Se 4p": 37, "La 4f": 21, "La 5d": 15, "O 2p": 12, "the rest": 15}}, "ground_state": {"method": "r²SCAN", "program": "our DFT code", "energy_above_hull_meV_per_atom": 57, "magnetic_order": "none"}, "notes_on_the_results": {"notes": ["The remaining notes are on the crystal's structure and ground state.", "Another structure of this formula, one from the Materials Project in space group P2_1/c, lies 53 meV per atom below the crystal."]}, "run_times": {"this_property": ["Our DFT code, r²SCAN single point with density of states (12 atoms, 96 k-points, 864-point k-mesh for the density of states): 39 s on 16 vCPUs (AMD EPYC)."]}}